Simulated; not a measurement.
{"formula": "Pr3WO6(BO3)", "space_group": "P6_3", "property": "Pockels effect", "method": {"name": "r²SCAN perturbation theory for χ⁽²⁾, the Raman tensors, the Born charges and the vibrations at Γ, in a clamped cell at 0 K and at low optical frequency", "program": "Our DFT code, with our own scripts for combining those by Veithen, Gonze and Ghosez's formula", "known_error": "In our tests on ten bulk crystals with gaps over 1.5 eV in r²SCAN, a main entry was typically 16% from the measured one and 0.6 to 1.3 times it, but three or four times off against films of AlN and GaN, and other entries were rougher."}, "notes": ["r is in Voigt's notation, with x along a and z along c. Symmetry gives the entries that aren't listed, and all change sign in the inverted crystal.", "Each largest value is over all polarisations of the light and directions of the field. The field's sense, which isn't given, is the one that makes r positive, and its parts' signs follow that.", "A field E changes the refractive index n by −n³rE/2.", "The tests that give the known error had no compound of Pr.", "The values leave out spin–orbit coupling.", "The remaining notes are on the crystal's structure and ground state.", "Pr is calculated as trivalent, with its 4f electrons held in the core, so their moment and levels are left out. Its PAW file is pslibrary's, regenerated with an added f projector that was set by agreement with VASP.", "Pr's filled 4f level can really lie above the anions' bands, and narrow the gap greatly.", "The gap in r²SCAN is usually too narrow, unless a real 4f level lies inside it.", "The ground state's values with spin–orbit coupling are our DFT code's without it, plus the changes that VASP finds in r²SCAN, since our DFT code can't add it with our PAW files that hold 4f electrons in the core."], "values": {"largest_r_pm_per_V": 2.35, "largest_n3r_pm_per_V": 20.2, "largest_n3r_over_the_permittivity_along_the_field_pm_per_V": 1.21, "of_the_largest_r": {"light_polarised": "along c", "field": "along c", "electrons_part_pm_per_V": 0.33, "ions_part_pm_per_V": 2.03, "clamped_permittivity_along_the_field": 16.7, "vibrations_that_give_most": [{"frequency_cm-1": 384, "part_pm_per_V": 1.27, "kinetic_energy": "85% on O"}, {"frequency_cm-1": 80, "part_pm_per_V": 1.25, "kinetic_energy": "52% on Pr and 44% on O"}, {"frequency_cm-1": 129, "part_pm_per_V": -0.55, "kinetic_energy": "67% on Pr and 24% on O"}]}, "r_pm_per_V": {"r33": 2.35, "r13": -0.17, "r41": -0.13, "r51": -0.02}, "electrons_parts_pm_per_V": {"r33": 0.33, "r13": -0.08, "r41": 0.0, "r51": -0.08}, "ions_parts_pm_per_V": {"r33": 2.03, "r13": -0.09, "r41": -0.13, "r51": 0.06}, "refractive_indices_for_light_polarised": {"across c": 2.031, "along c": 2.048}}, "structure": {"cell": {"a": 8.774, "c": 5.578}, "sites": [["Pr", "6c", 0.0842, 0.3592, 0], ["W", "2b", "1/3", "2/3", 0.459], ["B", "2a", 0, 0, 0.3431], ["O", "6c", 0.0449, 0.1741, 0.3508], ["O", "6c", 0.1402, 0.6213, 0.2352], ["O", "6c", 0.2013, 0.7285, 0.6604]], "relaxed_in": "r²SCAN", "starting_structure": "a calculated one from the Materials Project"}, "ground_state": {"method": "r²SCAN", "program": "our DFT code", "energy_above_hull_meV_per_atom": 0, "magnetic_order_without_4f_moments": "none"}, "notes_on_the_results": {"notes": ["The electrons' response keeps r²SCAN's own gap, which is about 3.8 eV on its k-mesh, though a mesh can miss the band edges. The cell is clamped, as above its acoustic resonances, so the part that a piezoelectric strain adds is left out.", "The product n³r is largest for about the same light and field as r.", "The ratio of n³r to the clamped permittivity along the field is largest for about the same light and field as r."]}, "run_times": {"this_property": ["Our DFT code, r²SCAN DFPT Raman tensors and χ⁽²⁾ with their ground state (28 atoms, 12 k-points, 96-point k-mesh for the field's response in a reduced basis): 19 min on 16 vCPUs (AMD EPYC).", "Our DFT code, r²SCAN DFPT Γ-point phonons, permittivity and Born charges with their ground state (28 atoms, 36 k-points, 4×4×4 k-mesh for the field's response in a reduced basis): 13 min on 16 vCPUs (AMD EPYC).", "Together these used 8.5 vCPU-hours."]}}